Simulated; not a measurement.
{"material": "amorphous Zr₀.₆Nb₀.₄O₂.₂ on GaN", "family": "amorphous insulators on GaN and silicon carbide", "design": {"channel": "GaN", "host": "Zr", "guest": "Nb", "share": 0.4, "nitrogen": 0}, "what": "one periodic stack of amorphous Zr₀.₆Nb₀.₄O₂.₂ and GaN(0001), with two interfaces", "formula": "Ga120Nb14Zr21H18N120O86", "method": "Quenched from the melt with the learned potential PET-MAD, and partly relaxed in r²SCAN with the channel's inner planes held. The barriers use this stack's line-up, HSE06 edges for the channel, and dielectric-dependent PBE0 edges for the vibrating glass. The channel is two mirrored halves, whose backs are capped with hydrogen and face each other across a gap.", "check_against_measurements": {"summary": "Barriers for holes were compared with 18 photoemission values from three groups, mostly of simple oxides on GaN. A change of insulator within one group's values was 0.63 eV off, against 1.03 eV for predicting no change, but among the metal oxides alone it was hardly better than predicting no change. Barriers for electrons failed the same check (1.6 eV off, no better than no change), and oxynitrides, the interface's own dipole and the other properties are unchecked.", "properties": {"barrier for holes": {"bar": "missed, with an error in a change of 0.63 eV, where 0.5 was allowed and predicting no change gives 1.03", "least_change_taken_as_resolved": "0.65 eV"}}, "failed": {"barrier for electrons": "an error in a change of 1.63 eV, against a bar of 0.50 and 1.60 for predicting no change"}}, "known_limit": "Against 12 measured cases on GaN and SiC, ten of this method's conduction edges were within about 0.8 eV, as often high as low. MgO's was about 3 eV too low, and that of an oxide of Al and Ti 1.5 eV too high. So a change in the barrier for electrons between insulators was no better than predicting none.", "caveats": ["By our own rule, a cell is partly crystallised if its cations' strongest Bragg peak is over half a perfect crystal's. Glassy ones have 0.15 to 0.4 of it, and some lie between.", "The hybrid's gaps of these glasses can miss those of real films by about 2 eV either way. Silica's is 9.9 eV against a measured 8.9 (Afanas'ev and Stesmans, 2000), and MgO's barriers on GaN are 2.3 eV for holes and 0.1 for electrons, against a measured 1.2 and 2.8 (Supardan and colleagues, 2019)."], "against_photoemission": "This very pair wasn't compared. In the check's ZrO₂ on GaN, the insulator's conduction edge over the channel's valence edge is 0.32 eV below one group's measured value, and the barrier for holes is 0.75 eV above one group's measured value. This design may miss by another amount.", "quench_ps": 13.8, "partly_crystallised": false, "strongest_bragg_peak_of_the_cations": 0.322, "barriers_ev": {"electrons": 1.428, "holes": 0.679}, "r2scan_gap_at_one_k_point_ev": 2.331, "largest_force_left_ev_angstrom": 0.427, "structure_from_learned_potential": {"lattice_angstrom": [[9.567, 5.524, 0.0], [-9.567, 5.524, 0.0], [0.0, 0.0, 46.929]], "sites_fractional": [["Ga", 0.9973, 0.4961, 0.5965], ["Ga", 0.171, 0.8379, 0.5994], ["Ga", 0.9995, 0.0064, 0.5999], ["Ga", 0.1688, 0.3357, 0.5981], ["Ga", 0.3402, 0.6716, 0.5975], ["Ga", 0.3393, 0.1707, 0.5987], ["Ga", 0.5, 0.5005, 0.5978], ["Ga", 0.6683, 0.8329, 0.5955], ["Ga", 0.5067, 0.9998, 0.5975], ["Ga", 0.6687, 0.3412, 0.5953], ["Ga", 0.8409, 0.6686, 0.5975], ["Ga", 0.8341, 0.1667, 0.5976], ["N", 0.168, 0.6681, 0.5858], ["N", 0.3377, 0.0017, 0.5852], ["N", 0.1703, 0.1683, 0.5856], ["N", 0.3353, 0.5026, 0.5838], ["N", 0.5025, 0.8348, 0.5825], ["N", 0.4997, 0.3356, 0.5832], ["N", 0.6708, 0.6648, 0.5848], ["N", 0.8344, 0.0018, 0.5837], ["N", 0.6684, 0.1706, 0.5843], ["N", 0.8369, 0.5036, 0.5821], ["N", 0.0061, 0.8425, 0.5854], ["N", 0.0012, 0.3319, 0.5838], ["Ga", 0.167, 0.6672, 0.5432], ["Ga", 0.3337, 0.0002, 0.5431], ["Ga", 0.1672, 0.1666, 0.5434], ["Ga", 0.3336, 0.5002, 0.5425], ["Ga", 0.5, 0.8334, 0.5418], ["Ga", 0.4993, 0.3334, 0.5421], ["Ga", 0.6671, 0.6656, 0.5427], ["Ga", 0.8341, 0.0006, 0.5424], ["Ga", 0.667, 0.1669, 0.5425], ["Ga", 0.8339, 0.5007, 0.5415], ["Ga", 0.0013, 0.8354, 0.5433], ["Ga", 0.0002, 0.333, 0.5424], ["N", 0.0, 0.5, 0.5289], ["N", 0.1667, 0.8333, 0.5289], ["N", 0.0, 0.0, 0.5289], ["N", 0.1667, 0.3333, 0.5289], ["N", 0.3333, 0.6667, 0.5289], ["N", 0.3333, 0.1667, 0.5289], ["N", 0.5, 0.5, 0.5289], ["N", 0.6667, 0.8333, 0.5289], ["N", 0.5, 0.0, 0.5289], ["N", 0.6667, 0.3333, 0.5289], ["N", 0.8333, 0.6667, 0.5289], ["N", 0.8333, 0.1667, 0.5289], ["Ga", 0.0, 0.5, 0.4872], ["Ga", 0.1667, 0.8333, 0.4872], ["Ga", 0.0, 0.0, 0.4872], ["Ga", 0.1667, 0.3333, 0.4872], ["Ga", 0.3333, 0.6667, 0.4872], ["Ga", 0.3333, 0.1667, 0.4872], ["Ga", 0.5, 0.5, 0.4872], ["Ga", 0.6667, 0.8333, 0.4872], ["Ga", 0.5, 0.0, 0.4872], ["Ga", 0.6667, 0.3333, 0.4872], ["Ga", 0.8333, 0.6667, 0.4872], ["Ga", 0.8333, 0.1667, 0.4872], ["N", 0.1667, 0.6667, 0.4735], ["N", 0.3333, 1.0, 0.4735], ["N", 0.1667, 0.1667, 0.4735], ["N", 0.3333, 0.5, 0.4735], ["N", 0.5, 0.8333, 0.4735], ["N", 0.5, 0.3333, 0.4735], ["N", 0.6667, 0.6667, 0.4735], ["N", 0.8333, 1.0, 0.4735], ["N", 0.6667, 0.1667, 0.4735], ["N", 0.8333, 0.5, 0.4735], ["N", 0.0, 0.8333, 0.4735], ["N", 1.0, 0.3333, 0.4735], ["Ga", 0.1667, 0.6667, 0.4318], ["Ga", 0.3333, 1.0, 0.4318], ["Ga", 0.1667, 0.1667, 0.4318], ["Ga", 0.3333, 0.5, 0.4318], ["Ga", 0.5, 0.8333, 0.4318], ["Ga", 0.5, 0.3333, 0.4318], ["Ga", 0.6667, 0.6667, 0.4318], ["Ga", 0.8333, 1.0, 0.4318], ["Ga", 0.6667, 0.1667, 0.4318], ["Ga", 0.8333, 0.5, 0.4318], ["Ga", 0.0, 0.8333, 0.4318], ["Ga", 1.0, 0.3333, 0.4318], ["N", 0.0, 0.5, 0.4182], ["N", 0.1667, 0.8333, 0.4182], ["N", 0.0, 0.0, 0.4182], ["N", 0.1667, 0.3333, 0.4182], ["N", 0.3333, 0.6667, 0.4182], ["N", 0.3333, 0.1667, 0.4182], ["N", 0.5, 0.5, 0.4182], ["N", 0.6667, 0.8333, 0.4182], ["N", 0.5, 0.0, 0.4182], ["N", 0.6667, 0.3333, 0.4182], ["N", 0.8333, 0.6667, 0.4182], ["N", 0.8333, 0.1667, 0.4182], ["Ga", 0.0, 0.5, 0.3765], ["Ga", 0.1667, 0.8333, 0.3765], ["Ga", 0.0, 0.0, 0.3765], ["Ga", 0.1667, 0.3333, 0.3765], ["Ga", 0.3333, 0.6667, 0.3765], ["Ga", 0.3333, 0.1667, 0.3765], ["Ga", 0.5, 0.5, 0.3765], ["Ga", 0.6667, 0.8333, 0.3765], ["Ga", 0.5, 0.0, 0.3765], ["Ga", 0.6667, 0.3333, 0.3765], ["Ga", 0.8333, 0.6667, 0.3765], ["Ga", 0.8333, 0.1667, 0.3765], ["N", 0.1667, 0.6667, 0.3629], ["N", 0.3333, 1.0, 0.3629], ["N", 0.1667, 0.1667, 0.3629], ["N", 0.3333, 0.5, 0.3629], ["N", 0.5, 0.8333, 0.3629], ["N", 0.5, 0.3333, 0.3629], ["N", 0.6667, 0.6667, 0.3629], ["N", 0.8333, 1.0, 0.3629], ["N", 0.6667, 0.1667, 0.3629], ["N", 0.8333, 0.5, 0.3629], ["N", 0.0, 0.8333, 0.3629], ["N", 1.0, 0.3333, 0.3629], ["H", 0.3333, 1.0, 0.3411], ["H", 0.1667, 0.1667, 0.3411], ["H", 0.3333, 0.5, 0.3411], ["H", 0.5, 0.8333, 0.3411], ["H", 0.6667, 0.6667, 0.3411], ["H", 0.6667, 0.1667, 0.3411], ["H", 0.8333, 0.5, 0.3411], ["H", 0.0, 0.8333, 0.3411], ["H", 1.0, 0.3333, 0.3411], ["Ga", 0.9979, 0.5054, 0.0003], ["Ga", 0.1656, 0.8318, 0.0066], ["Ga", 0.0004, 0.0062, 1.0], ["Ga", 0.1702, 0.3368, 0.0001], ["Ga", 0.3328, 0.6674, 0.9999], ["Ga", 0.336, 0.1722, 0.0018], ["Ga", 0.5016, 0.5009, 0.9996], ["Ga", 0.6633, 0.8309, 0.9998], ["Ga", 0.502, 0.9993, 0.9982], ["Ga", 0.669, 0.3366, 0.9994], ["Ga", 0.8305, 0.6664, 0.0], ["Ga", 0.831, 0.1689, 0.9981], ["N", 0.1666, 0.6665, 0.015], ["N", 0.3344, 0.0004, 0.0126], ["N", 0.1677, 0.1683, 0.0146], ["N", 0.3358, 0.5032, 0.0136], ["N", 0.4994, 0.8346, 0.0138], ["N", 0.5034, 0.336, 0.0146], ["N", 0.6667, 0.6684, 0.0143], ["N", 0.8303, 0.0013, 0.0125], ["N", 0.6643, 0.1672, 0.013], ["N", 0.8309, 0.5019, 0.0146], ["N", 0.9993, 0.8361, 0.0128], ["N", 0.9996, 0.3366, 0.0119], ["Ga", 0.1669, 0.665, 0.0564], ["Ga", 0.3358, 0.0016, 0.0556], ["Ga", 0.1669, 0.1672, 0.0557], ["Ga", 0.3343, 0.5004, 0.0551], ["Ga", 0.5002, 0.8337, 0.0551], ["Ga", 0.5017, 0.3348, 0.0555], ["Ga", 0.6661, 0.6667, 0.0553], ["Ga", 0.8321, 0.0002, 0.0547], ["Ga", 0.6666, 0.167, 0.0546], ["Ga", 0.8323, 0.4998, 0.0556], ["Ga", 0.9981, 0.8336, 0.0557], ["Ga", 0.9996, 0.3333, 0.0545], ["N", 0.0, 0.5, 0.069], ["N", 0.1667, 0.8333, 0.069], ["N", 0.0, 0.0, 0.069], ["N", 0.1667, 0.3333, 0.069], ["N", 0.3333, 0.6667, 0.069], ["N", 0.3333, 0.1667, 0.069], ["N", 0.5, 0.5, 0.069], ["N", 0.6667, 0.8333, 0.069], ["N", 0.5, 0.0, 0.069], ["N", 0.6667, 0.3333, 0.069], ["N", 0.8333, 0.6667, 0.069], ["N", 0.8333, 0.1667, 0.069], ["Ga", 0.0, 0.5, 0.1107], ["Ga", 0.1667, 0.8333, 0.1107], ["Ga", 0.0, 0.0, 0.1107], ["Ga", 0.1667, 0.3333, 0.1107], ["Ga", 0.3333, 0.6667, 0.1107], ["Ga", 0.3333, 0.1667, 0.1107], ["Ga", 0.5, 0.5, 0.1107], ["Ga", 0.6667, 0.8333, 0.1107], ["Ga", 0.5, 0.0, 0.1107], ["Ga", 0.6667, 0.3333, 0.1107], ["Ga", 0.8333, 0.6667, 0.1107], ["Ga", 0.8333, 0.1667, 0.1107], ["N", 0.1667, 0.6667, 0.1243], ["N", 0.3333, 1.0, 0.1243], ["N", 0.1667, 0.1667, 0.1243], ["N", 0.3333, 0.5, 0.1243], ["N", 0.5, 0.8333, 0.1243], ["N", 0.5, 0.3333, 0.1243], ["N", 0.6667, 0.6667, 0.1243], ["N", 0.8333, 1.0, 0.1243], ["N", 0.6667, 0.1667, 0.1243], ["N", 0.8333, 0.5, 0.1243], ["N", 0.0, 0.8333, 0.1243], ["N", 1.0, 0.3333, 0.1243], ["Ga", 0.1667, 0.6667, 0.166], ["Ga", 0.3333, 1.0, 0.166], ["Ga", 0.1667, 0.1667, 0.166], ["Ga", 0.3333, 0.5, 0.166], ["Ga", 0.5, 0.8333, 0.166], ["Ga", 0.5, 0.3333, 0.166], ["Ga", 0.6667, 0.6667, 0.166], ["Ga", 0.8333, 1.0, 0.166], ["Ga", 0.6667, 0.1667, 0.166], ["Ga", 0.8333, 0.5, 0.166], ["Ga", 0.0, 0.8333, 0.166], ["Ga", 1.0, 0.3333, 0.166], ["N", 0.0, 0.5, 0.1797], ["N", 0.1667, 0.8333, 0.1797], ["N", 0.0, 0.0, 0.1797], ["N", 0.1667, 0.3333, 0.1797], ["N", 0.3333, 0.6667, 0.1797], ["N", 0.3333, 0.1667, 0.1797], ["N", 0.5, 0.5, 0.1797], ["N", 0.6667, 0.8333, 0.1797], ["N", 0.5, 0.0, 0.1797], ["N", 0.6667, 0.3333, 0.1797], ["N", 0.8333, 0.6667, 0.1797], ["N", 0.8333, 0.1667, 0.1797], ["Ga", 0.0, 0.5, 0.2214], ["Ga", 0.1667, 0.8333, 0.2214], ["Ga", 0.0, 0.0, 0.2214], ["Ga", 0.1667, 0.3333, 0.2214], ["Ga", 0.3333, 0.6667, 0.2214], ["Ga", 0.3333, 0.1667, 0.2214], ["Ga", 0.5, 0.5, 0.2214], ["Ga", 0.6667, 0.8333, 0.2214], ["Ga", 0.5, 0.0, 0.2214], ["Ga", 0.6667, 0.3333, 0.2214], ["Ga", 0.8333, 0.6667, 0.2214], ["Ga", 0.8333, 0.1667, 0.2214], ["N", 0.1667, 0.6667, 0.235], ["N", 0.3333, 1.0, 0.235], ["N", 0.1667, 0.1667, 0.235], ["N", 0.3333, 0.5, 0.235], ["N", 0.5, 0.8333, 0.235], ["N", 0.5, 0.3333, 0.235], ["N", 0.6667, 0.6667, 0.235], ["N", 0.8333, 1.0, 0.235], ["N", 0.6667, 0.1667, 0.235], ["N", 0.8333, 0.5, 0.235], ["N", 0.0, 0.8333, 0.235], ["N", 1.0, 0.3333, 0.235], ["H", 0.3333, 1.0, 0.2567], ["H", 0.1667, 0.1667, 0.2567], ["H", 0.3333, 0.5, 0.2567], ["H", 0.5, 0.8333, 0.2567], ["H", 0.6667, 0.6667, 0.2567], ["H", 0.6667, 0.1667, 0.2567], ["H", 0.8333, 0.5, 0.2567], ["H", 0.0, 0.8333, 0.2567], ["H", 1.0, 0.3333, 0.2567], ["O", 0.4106, 0.3473, 0.7421], ["O", 0.3788, 0.6811, 0.6362], ["O", 0.2689, 0.7171, 0.8428], ["O", 0.7123, 0.3627, 0.7349], ["O", 0.5125, 0.9868, 0.9586], ["O", 0.954, 0.9655, 0.8625], ["Nb", 0.0258, 0.6671, 0.6586], ["O", 0.4987, 0.6509, 0.9155], ["O", 0.6529, 0.7732, 0.855], ["O", 0.3697, 0.1984, 0.9633], ["Nb", 0.673, 0.1378, 0.931], ["O", 0.8248, 0.1205, 0.7286], ["Zr", 0.2222, 0.9744, 0.7941], ["O", 0.949, 0.4525, 0.9132], ["O", 0.4814, 0.4581, 0.8679], ["Zr", 0.8163, 0.5582, 0.717], ["Nb", 0.5549, 0.8411, 0.6637], ["O", 0.1895, 0.8414, 0.6408], ["Nb", 0.8815, 0.5464, 0.9325], ["Zr", 0.1014, 0.6256, 0.7656], ["Zr", 0.5903, 0.5775, 0.835], ["O", 0.0901, 0.1755, 0.7513], ["O", 0.5443, 0.897, 0.7942], ["O", 0.2462, 0.4525, 0.7047], ["O", 0.1498, 0.037, 0.9159], ["O", 0.1613, 0.5903, 0.6706], ["O", 0.4749, 0.4703, 0.6374], ["O", 0.0611, 0.1082, 0.6948], ["O", 0.5645, 0.982, 0.8542], ["Zr", 0.3185, 0.9026, 0.7277], ["O", 0.4024, 0.5821, 0.8245], ["O", 0.3208, 0.6846, 0.9619], ["O", 0.1946, 0.6761, 0.7236], ["O", 0.3409, 0.3179, 0.9176], ["O", 0.3718, 0.3251, 0.6873], ["O", 0.5141, 0.0094, 0.7355], ["Zr", 0.0419, 0.8893, 0.8898], ["Nb", 0.8407, 0.4686, 0.8263], ["Nb", 0.5048, 0.3248, 0.9379], ["O", 0.9009, 0.4782, 0.6876], ["O", 0.1751, 0.0958, 0.8201], ["O", 0.3781, 0.1738, 0.6377], ["Nb", 0.9302, 0.1061, 0.6703], ["O", 0.368, 0.8232, 0.8985], ["Zr", 0.1818, 0.5139, 0.8263], ["O", 0.988, 0.5736, 0.9652], ["O", 0.1915, 0.4498, 0.8735], ["O", 0.7781, 0.1419, 0.7808], ["Zr", 0.3618, 0.4769, 0.8931], ["Zr", 0.5786, 0.3827, 0.7719], ["O", 0.7354, 0.9741, 0.6797], ["Nb", 0.9, 0.0733, 0.7593], ["O", 0.7774, 0.5733, 0.8453], ["Zr", 0.3788, 0.0151, 0.6621], ["O", 0.4167, 0.8818, 0.686], ["O", 0.7786, 0.517, 0.7897], ["Nb", 0.357, 0.8813, 0.861], ["O", 0.0009, 0.4411, 0.7411], ["Nb", 0.093, 0.4821, 0.7059], ["O", 0.0102, 0.0447, 0.962], ["O", 0.5644, 0.1941, 0.7794], ["Zr", 0.5921, 0.0756, 0.813], ["O", 0.8182, 0.6873, 0.9609], ["O", 0.0979, 0.3022, 0.8235], ["Nb", 0.6843, 0.6854, 0.9346], ["Zr", 0.2367, 0.174, 0.723], ["Zr", 0.9681, 0.3249, 0.8818], ["O", 0.68, 0.5112, 0.9191], ["Zr", 0.3085, 0.5082, 0.66], ["O", 0.0244, 0.8214, 0.7966], ["O", 0.6317, 0.792, 0.9607], ["O", 0.5321, 0.1914, 0.9188], ["O", 0.2861, 0.0305, 0.6991], ["O", 0.8491, 0.8899, 0.7509], ["O", 0.6593, 0.6977, 0.7965], ["O", 0.77, 0.22, 0.8988], ["O", 0.7148, 0.2834, 0.8289], ["O", 0.807, 0.1768, 0.9593], ["O", 0.9626, 0.2913, 0.6827], ["Nb", 0.1322, 0.1806, 0.9363], ["O", 0.6553, 0.826, 0.634], ["O", 0.0353, 0.2201, 0.9102], ["O", 0.6478, 0.9647, 0.914], ["O", 0.0178, 0.5344, 0.8037], ["O", 0.25, 0.5884, 0.7848], ["O", 0.5121, 0.9767, 0.6368], ["O", 0.175, 0.3557, 0.6368], ["O", 0.9043, 0.015, 0.8012], ["O", 0.9004, 0.6818, 0.6347], ["O", 0.9565, 0.4776, 0.6351], ["O", 0.7968, 0.8229, 0.9084], ["O", 0.9744, 0.7086, 0.9118], ["O", 0.2536, 0.8308, 0.7691], ["Zr", 0.4904, 0.5346, 0.7195], ["Zr", 0.4701, 0.6999, 0.7875], ["O", 0.9784, 0.7284, 0.69], ["O", 0.3807, 0.9983, 0.8213], ["O", 0.5766, 0.2165, 0.6755], ["O", 0.6842, 0.3478, 0.9595], ["O", 0.19, 0.332, 0.9619], ["Zr", 0.7421, 0.9411, 0.8756], ["Nb", 0.02, 0.11, 0.8305], ["Nb", 0.5224, 0.3572, 0.6631], ["O", 0.8248, 0.1751, 0.637], ["O", 0.6765, 0.3773, 0.6341], ["O", 0.9493, 0.6741, 0.7477], ["O", 0.5095, 0.4109, 0.8068], ["O", 0.8791, 0.1397, 0.8573], ["O", 0.205, 0.9122, 0.868], ["Zr", 0.8393, 0.733, 0.7765], ["O", 0.5308, 0.4944, 0.9612], ["O", 0.4984, 0.667, 0.6836], ["O", 0.4691, 0.6522, 0.7462], ["O", 0.6436, 0.5062, 0.6883], ["Zr", 0.6895, 0.1762, 0.7461], ["Zr", 0.7996, 0.3171, 0.6584], ["Zr", 0.4598, 0.8042, 0.9344], ["O", 0.9766, 0.0389, 0.6381], ["O", 0.6721, 0.5801, 0.7431], ["O", 0.9791, 0.4613, 0.8523], ["O", 0.2575, 0.0508, 0.7527]]}, "structure_after_r2scan": {"lattice_angstrom": [[9.567, 5.524, 0.0], [-9.567, 5.524, 0.0], [0.0, 0.0, 46.929]], "sites_fractional": [["Ga", 0.9939, 0.4932, 0.5969], ["Ga", 0.1679, 0.8341, 0.5997], ["Ga", 0.9965, 0.0034, 0.5999], ["Ga", 0.1658, 0.3327, 0.5978], ["Ga", 0.3373, 0.668, 0.598], ["Ga", 0.3361, 0.1668, 0.5987], ["Ga", 0.4976, 0.4976, 0.598], ["Ga", 0.6653, 0.83, 0.5961], ["Ga", 0.5036, 0.9965, 0.5977], ["Ga", 0.6658, 0.3387, 0.5955], ["Ga", 0.8382, 0.666, 0.598], ["Ga", 0.8313, 0.164, 0.5975], ["N", 0.1653, 0.6649, 0.5859], ["N", 0.3346, 0.998, 0.5853], ["N", 0.1675, 0.1652, 0.5855], ["N", 0.3332, 0.5001, 0.5839], ["N", 0.4998, 0.8318, 0.5827], ["N", 0.4967, 0.3325, 0.5833], ["N", 0.6686, 0.6624, 0.5849], ["N", 0.8312, 0.9988, 0.5837], ["N", 0.6655, 0.1681, 0.5844], ["N", 0.834, 0.5013, 0.5823], ["N", 0.0036, 0.8395, 0.5856], ["N", 0.9983, 0.3297, 0.5838], ["Ga", 0.1668, 0.6668, 0.5434], ["Ga", 0.3334, 0.9997, 0.5433], ["Ga", 0.1668, 0.1663, 0.5434], ["Ga", 0.3334, 0.5001, 0.5427], ["Ga", 0.4997, 0.8331, 0.542], ["Ga", 0.4991, 0.3332, 0.5422], ["Ga", 0.667, 0.6654, 0.5429], ["Ga", 0.8336, 0.0002, 0.5425], ["Ga", 0.6665, 0.1666, 0.5427], ["Ga", 0.8336, 0.5006, 0.5417], ["Ga", 0.001, 0.8349, 0.5435], ["Ga", 0.9999, 0.3329, 0.5425], ["N", 0.0, 0.5, 0.5289], ["N", 0.1667, 0.8333, 0.5289], ["N", 0.0, 0.0, 0.5289], ["N", 0.1667, 0.3333, 0.5289], ["N", 0.3333, 0.6667, 0.5289], ["N", 0.3333, 0.1667, 0.5289], ["N", 0.5, 0.5, 0.5289], ["N", 0.6667, 0.8333, 0.5289], ["N", 0.5, 0.0, 0.5289], ["N", 0.6667, 0.3333, 0.5289], ["N", 0.8333, 0.6667, 0.5289], ["N", 0.8333, 0.1667, 0.5289], ["Ga", 0.0, 0.5, 0.4872], ["Ga", 0.1667, 0.8333, 0.4872], ["Ga", 0.0, 0.0, 0.4872], ["Ga", 0.1667, 0.3333, 0.4872], ["Ga", 0.3333, 0.6667, 0.4872], ["Ga", 0.3333, 0.1667, 0.4872], ["Ga", 0.5, 0.5, 0.4872], ["Ga", 0.6667, 0.8333, 0.4872], ["Ga", 0.5, 0.0, 0.4872], ["Ga", 0.6667, 0.3333, 0.4872], ["Ga", 0.8333, 0.6667, 0.4872], ["Ga", 0.8333, 0.1667, 0.4872], ["N", 0.1667, 0.6667, 0.4735], ["N", 0.3333, 1.0, 0.4735], ["N", 0.1667, 0.1667, 0.4735], ["N", 0.3333, 0.5, 0.4735], ["N", 0.5, 0.8333, 0.4735], ["N", 0.5, 0.3333, 0.4735], ["N", 0.6667, 0.6667, 0.4735], ["N", 0.8333, 1.0, 0.4735], ["N", 0.6667, 0.1667, 0.4735], ["N", 0.8333, 0.5, 0.4735], ["N", 0.0, 0.8333, 0.4735], ["N", 1.0, 0.3333, 0.4735], ["Ga", 0.1667, 0.6667, 0.4318], ["Ga", 0.3333, 1.0, 0.4318], ["Ga", 0.1667, 0.1667, 0.4318], ["Ga", 0.3333, 0.5, 0.4318], ["Ga", 0.5, 0.8333, 0.4318], ["Ga", 0.5, 0.3333, 0.4318], ["Ga", 0.6667, 0.6667, 0.4318], ["Ga", 0.8333, 1.0, 0.4318], ["Ga", 0.6667, 0.1667, 0.4318], ["Ga", 0.8333, 0.5, 0.4318], ["Ga", 0.0, 0.8333, 0.4318], ["Ga", 1.0, 0.3333, 0.4318], ["N", 0.0, 0.5, 0.4182], ["N", 0.1667, 0.8333, 0.4182], ["N", 0.0, 0.0, 0.4182], ["N", 0.1667, 0.3333, 0.4182], ["N", 0.3333, 0.6667, 0.4182], ["N", 0.3333, 0.1667, 0.4182], ["N", 0.5, 0.5, 0.4182], ["N", 0.6667, 0.8333, 0.4182], ["N", 0.5, 0.0, 0.4182], ["N", 0.6667, 0.3333, 0.4182], ["N", 0.8333, 0.6667, 0.4182], ["N", 0.8333, 0.1667, 0.4182], ["Ga", 0.0, 0.5, 0.3765], ["Ga", 0.1667, 0.8333, 0.3765], ["Ga", 0.0, 0.0, 0.3765], ["Ga", 0.1667, 0.3333, 0.3765], ["Ga", 0.3333, 0.6667, 0.3765], ["Ga", 0.3333, 0.1667, 0.3765], ["Ga", 0.5, 0.5, 0.3765], ["Ga", 0.6667, 0.8333, 0.3765], ["Ga", 0.5, 0.0, 0.3765], ["Ga", 0.6667, 0.3333, 0.3765], ["Ga", 0.8333, 0.6667, 0.3765], ["Ga", 0.8333, 0.1667, 0.3765], ["N", 0.1667, 0.6667, 0.3629], ["N", 0.3333, 1.0, 0.3629], ["N", 0.1667, 0.1667, 0.3629], ["N", 0.3333, 0.5, 0.3629], ["N", 0.5, 0.8333, 0.3629], ["N", 0.5, 0.3333, 0.3629], ["N", 0.6667, 0.6667, 0.3629], ["N", 0.8333, 1.0, 0.3629], ["N", 0.6667, 0.1667, 0.3629], ["N", 0.8333, 0.5, 0.3629], ["N", 0.0, 0.8333, 0.3629], ["N", 1.0, 0.3333, 0.3629], ["H", 0.3333, 1.0, 0.3411], ["H", 0.1667, 0.1667, 0.3411], ["H", 0.3333, 0.5, 0.3411], ["H", 0.5, 0.8333, 0.3411], ["H", 0.6667, 0.6667, 0.3411], ["H", 0.6667, 0.1667, 0.3411], ["H", 0.8333, 0.5, 0.3411], ["H", 0.0, 0.8333, 0.3411], ["H", 1.0, 0.3333, 0.3411], ["Ga", 0.9978, 0.5037, 0.9994], ["Ga", 0.1664, 0.8318, 0.0058], ["Ga", 0.0026, 0.0077, 0.9992], ["Ga", 0.1716, 0.3356, 0.9991], ["Ga", 0.3321, 0.6678, 0.0002], ["Ga", 0.336, 0.1698, 0.0007], ["Ga", 0.5008, 0.4988, 0.9994], ["Ga", 0.6627, 0.8293, 0.9995], ["Ga", 0.506, 0.9991, 0.9972], ["Ga", 0.67, 0.3374, 0.0014], ["Ga", 0.8293, 0.6653, 0.9988], ["Ga", 0.8328, 0.1691, 0.0003], ["N", 0.1643, 0.6654, 0.0149], ["N", 0.337, 0.9994, 0.012], ["N", 0.1698, 0.1687, 0.0146], ["N", 0.3361, 0.5031, 0.0133], ["N", 0.5006, 0.8348, 0.0137], ["N", 0.5013, 0.3338, 0.0146], ["N", 0.6665, 0.6666, 0.014], ["N", 0.8312, 0.9993, 0.0126], ["N", 0.6646, 0.1668, 0.0137], ["N", 0.8341, 0.5043, 0.0146], ["N", 0.9991, 0.8354, 0.0121], ["N", 0.0026, 0.3371, 0.0123], ["Ga", 0.1664, 0.6649, 0.0562], ["Ga", 0.3362, 0.0017, 0.0552], ["Ga", 0.1672, 0.1674, 0.0554], ["Ga", 0.3342, 0.5002, 0.0548], ["Ga", 0.5005, 0.8339, 0.0549], ["Ga", 0.5006, 0.3342, 0.0555], ["Ga", 0.6663, 0.6663, 0.0551], ["Ga", 0.8325, 0.9994, 0.0547], ["Ga", 0.6658, 0.1663, 0.0551], ["Ga", 0.8335, 0.5008, 0.0554], ["Ga", 0.9979, 0.8334, 0.0552], ["Ga", 0.0009, 0.3341, 0.0546], ["N", 0.0, 0.5, 0.069], ["N", 0.1667, 0.8333, 0.069], ["N", 0.0, 0.0, 0.069], ["N", 0.1667, 0.3333, 0.069], ["N", 0.3333, 0.6667, 0.069], ["N", 0.3333, 0.1667, 0.069], ["N", 0.5, 0.5, 0.069], ["N", 0.6667, 0.8333, 0.069], ["N", 0.5, 0.0, 0.069], ["N", 0.6667, 0.3333, 0.069], ["N", 0.8333, 0.6667, 0.069], ["N", 0.8333, 0.1667, 0.069], ["Ga", 0.0, 0.5, 0.1107], ["Ga", 0.1667, 0.8333, 0.1107], ["Ga", 0.0, 0.0, 0.1107], ["Ga", 0.1667, 0.3333, 0.1107], ["Ga", 0.3333, 0.6667, 0.1107], ["Ga", 0.3333, 0.1667, 0.1107], ["Ga", 0.5, 0.5, 0.1107], ["Ga", 0.6667, 0.8333, 0.1107], ["Ga", 0.5, 0.0, 0.1107], ["Ga", 0.6667, 0.3333, 0.1107], ["Ga", 0.8333, 0.6667, 0.1107], ["Ga", 0.8333, 0.1667, 0.1107], ["N", 0.1667, 0.6667, 0.1243], ["N", 0.3333, 1.0, 0.1243], ["N", 0.1667, 0.1667, 0.1243], ["N", 0.3333, 0.5, 0.1243], ["N", 0.5, 0.8333, 0.1243], ["N", 0.5, 0.3333, 0.1243], ["N", 0.6667, 0.6667, 0.1243], ["N", 0.8333, 1.0, 0.1243], ["N", 0.6667, 0.1667, 0.1243], ["N", 0.8333, 0.5, 0.1243], ["N", 0.0, 0.8333, 0.1243], ["N", 1.0, 0.3333, 0.1243], ["Ga", 0.1667, 0.6667, 0.166], ["Ga", 0.3333, 1.0, 0.166], ["Ga", 0.1667, 0.1667, 0.166], ["Ga", 0.3333, 0.5, 0.166], ["Ga", 0.5, 0.8333, 0.166], ["Ga", 0.5, 0.3333, 0.166], ["Ga", 0.6667, 0.6667, 0.166], ["Ga", 0.8333, 1.0, 0.166], ["Ga", 0.6667, 0.1667, 0.166], ["Ga", 0.8333, 0.5, 0.166], ["Ga", 0.0, 0.8333, 0.166], ["Ga", 1.0, 0.3333, 0.166], ["N", 0.0, 0.5, 0.1797], ["N", 0.1667, 0.8333, 0.1797], ["N", 0.0, 0.0, 0.1797], ["N", 0.1667, 0.3333, 0.1797], ["N", 0.3333, 0.6667, 0.1797], ["N", 0.3333, 0.1667, 0.1797], ["N", 0.5, 0.5, 0.1797], ["N", 0.6667, 0.8333, 0.1797], ["N", 0.5, 0.0, 0.1797], ["N", 0.6667, 0.3333, 0.1797], ["N", 0.8333, 0.6667, 0.1797], ["N", 0.8333, 0.1667, 0.1797], ["Ga", 0.0, 0.5, 0.2214], ["Ga", 0.1667, 0.8333, 0.2214], ["Ga", 0.0, 0.0, 0.2214], ["Ga", 0.1667, 0.3333, 0.2214], ["Ga", 0.3333, 0.6667, 0.2214], ["Ga", 0.3333, 0.1667, 0.2214], ["Ga", 0.5, 0.5, 0.2214], ["Ga", 0.6667, 0.8333, 0.2214], ["Ga", 0.5, 0.0, 0.2214], ["Ga", 0.6667, 0.3333, 0.2214], ["Ga", 0.8333, 0.6667, 0.2214], ["Ga", 0.8333, 0.1667, 0.2214], ["N", 0.1667, 0.6667, 0.235], ["N", 0.3333, 1.0, 0.235], ["N", 0.1667, 0.1667, 0.235], ["N", 0.3333, 0.5, 0.235], ["N", 0.5, 0.8333, 0.235], ["N", 0.5, 0.3333, 0.235], ["N", 0.6667, 0.6667, 0.235], ["N", 0.8333, 1.0, 0.235], ["N", 0.6667, 0.1667, 0.235], ["N", 0.8333, 0.5, 0.235], ["N", 0.0, 0.8333, 0.235], ["N", 1.0, 0.3333, 0.235], ["H", 0.3333, 1.0, 0.2567], ["H", 0.1667, 0.1667, 0.2567], ["H", 0.3333, 0.5, 0.2567], ["H", 0.5, 0.8333, 0.2567], ["H", 0.6667, 0.6667, 0.2567], ["H", 0.6667, 0.1667, 0.2567], ["H", 0.8333, 0.5, 0.2567], ["H", 0.0, 0.8333, 0.2567], ["H", 1.0, 0.3333, 0.2567], ["O", 0.3952, 0.3324, 0.7415], ["O", 0.3681, 0.6698, 0.6368], ["O", 0.2526, 0.7137, 0.8417], ["O", 0.6957, 0.3493, 0.7354], ["O", 0.5285, 0.9885, 0.9579], ["O", 0.9442, 0.9644, 0.8638], ["Nb", 0.0189, 0.6598, 0.6591], ["O", 0.4761, 0.6328, 0.9174], ["O", 0.6447, 0.7668, 0.8558], ["O", 0.3573, 0.1851, 0.9616], ["Nb", 0.6967, 0.1309, 0.9303], ["O", 0.801, 0.1051, 0.7288], ["Zr", 0.2036, 0.9602, 0.7941], ["O", 0.8642, 0.3757, 0.913], ["O", 0.4444, 0.449, 0.868], ["Zr", 0.8017, 0.5425, 0.718], ["Nb", 0.5412, 0.8284, 0.6637], ["O", 0.1828, 0.8325, 0.6408], ["Nb", 0.861, 0.521, 0.9326], ["Zr", 0.0825, 0.605, 0.7665], ["Zr", 0.5677, 0.5693, 0.8365], ["O", 0.0714, 0.1639, 0.7504], ["O", 0.5229, 0.8844, 0.794], ["O", 0.2316, 0.4394, 0.7051], ["O", 0.1327, 0.0105, 0.9158], ["O", 0.1492, 0.5775, 0.671], ["O", 0.4687, 0.4642, 0.6371], ["O", 0.0461, 0.0962, 0.6946], ["O", 0.5479, 0.975, 0.8547], ["Zr", 0.2934, 0.8862, 0.7282], ["O", 0.3864, 0.5787, 0.8252], ["O", 0.3111, 0.691, 0.9631], ["O", 0.1756, 0.661, 0.7239], ["O", 0.36, 0.3025, 0.9164], ["O", 0.3595, 0.3241, 0.6855], ["O", 0.4881, 0.9927, 0.7359], ["Zr", 0.0151, 0.864, 0.89], ["Nb", 0.8204, 0.4574, 0.8278], ["Nb", 0.5173, 0.3215, 0.938], ["O", 0.8879, 0.4666, 0.6879], ["O", 0.1664, 0.089, 0.8193], ["O", 0.3704, 0.1659, 0.6376], ["Nb", 0.9167, 0.0943, 0.6698], ["O", 0.3419, 0.8125, 0.8986], ["Zr", 0.1674, 0.5089, 0.828], ["O", 0.9839, 0.5475, 0.9622], ["O", 0.1804, 0.4743, 0.8752], ["O", 0.7576, 0.1306, 0.7809], ["Zr", 0.3265, 0.4533, 0.8959], ["Zr", 0.5593, 0.3703, 0.7731], ["O", 0.7232, 0.9623, 0.6794], ["Nb", 0.8815, 0.0626, 0.7595], ["O", 0.7546, 0.5605, 0.8465], ["Zr", 0.3717, 0.0075, 0.6626], ["O", 0.4039, 0.8698, 0.6856], ["O", 0.7595, 0.5031, 0.7907], ["Nb", 0.3375, 0.8747, 0.8605], ["O", 0.9843, 0.4241, 0.7413], ["Nb", 0.0789, 0.4689, 0.7062], ["O", 0.0273, 0.0481, 0.9616], ["O", 0.5413, 0.1792, 0.7798], ["Zr", 0.5765, 0.0648, 0.8132], ["O", 0.8105, 0.6704, 0.9595], ["O", 0.0965, 0.298, 0.8314], ["Nb", 0.6675, 0.6739, 0.9347], ["Zr", 0.2189, 0.1608, 0.7231], ["Zr", 0.9685, 0.3085, 0.8812], ["O", 0.6661, 0.4975, 0.9183], ["Zr", 0.2985, 0.4943, 0.6607], ["O", 0.0029, 0.8157, 0.7979], ["O", 0.6288, 0.7855, 0.9608], ["O", 0.5713, 0.2002, 0.919], ["O", 0.2731, 0.0214, 0.6988], ["O", 0.8309, 0.8786, 0.7525], ["O", 0.6395, 0.6854, 0.7971], ["O", 0.8368, 0.1376, 0.9065], ["O", 0.6918, 0.273, 0.8292], ["O", 0.8079, 0.1775, 0.9621], ["O", 0.9501, 0.2796, 0.6825], ["Nb", 0.164, 0.1774, 0.936], ["O", 0.6437, 0.8136, 0.6342], ["O", 0.1143, 0.2606, 0.9058], ["O", 0.6179, 0.9443, 0.9118], ["O", 0.0015, 0.5277, 0.8059], ["O", 0.2297, 0.5685, 0.7853], ["O", 0.5042, 0.9691, 0.6369], ["O", 0.1667, 0.3479, 0.6364], ["O", 0.8973, 0.0224, 0.8016], ["O", 0.8923, 0.6748, 0.6355], ["O", 0.9487, 0.4698, 0.6352], ["O", 0.7842, 0.8064, 0.9085], ["O", 0.9574, 0.6731, 0.9092], ["O", 0.2305, 0.8129, 0.7697], ["Zr", 0.4779, 0.5221, 0.7196], ["Zr", 0.4518, 0.6876, 0.7874], ["O", 0.975, 0.719, 0.6911], ["O", 0.3641, 0.9886, 0.8221], ["O", 0.5651, 0.2073, 0.6758], ["O", 0.6843, 0.361, 0.9623], ["O", 0.1963, 0.3281, 0.9611], ["Zr", 0.7315, 0.9422, 0.8754], ["Nb", 0.0138, 0.1019, 0.8315], ["Nb", 0.5127, 0.3488, 0.6629], ["O", 0.8188, 0.1685, 0.6368], ["O", 0.6681, 0.3693, 0.6343], ["O", 0.9319, 0.6585, 0.7491], ["O", 0.4888, 0.4029, 0.8071], ["O", 0.859, 0.1339, 0.8546], ["O", 0.1766, 0.8939, 0.8669], ["Zr", 0.8202, 0.7183, 0.7772], ["O", 0.5216, 0.4843, 0.961], ["O", 0.4872, 0.6561, 0.6841], ["O", 0.4515, 0.6362, 0.7462], ["O", 0.6331, 0.4947, 0.6886], ["Zr", 0.6651, 0.1594, 0.7464], ["Zr", 0.7918, 0.3093, 0.6585], ["Zr", 0.4406, 0.7959, 0.9327], ["O", 0.9677, 0.0288, 0.638], ["O", 0.6568, 0.567, 0.7436], ["O", 0.9504, 0.4389, 0.8544], ["O", 0.2323, 0.0315, 0.7523]]}, "definitions": "The barrier for holes is the channel's valence edge less the insulator's, and that for electrons is the insulator's conduction edge less the channel's. By our own rule, the glass's valence edge passes over one filled level for every 20 anions, which in oxides usually puts it 0.2 to 0.7 eV under the highest, and with nitrogen can put it further. Its conduction edge passes over up to as many empty levels that are spread over fewer than ten atoms.", "run_times": ["r²SCAN and HSE06 on the channel's crystal (4 atoms): 11 s on 16 vCPUs (Intel Xeon).", "melt, quench and vibrations of the glass with PET-MAD, 6 runs (96 atoms): 1,374 to 2,342 s each on 4 vCPUs (AMD EPYC).", "r²SCAN relaxation of the glass in the DFT code, 6 runs (96 atoms): 196 to 757 s each on 16 vCPUs (Intel Xeon).", "levels of the glass in the DFT code, once with HSE06 and twice with dielectric-dependent PBE0, 6 runs (96 atoms): 239 to 352 s each on 16 vCPUs (AMD EPYC, Intel Xeon).", "melt and quench of the insulator on the channel with PET-MAD, 10 runs (289 atoms): 1,185 to 1,449 s each on 16 vCPUs (AMD EPYC).", "r²SCAN relaxation of the stack in the DFT code, 10 runs (379 atoms): 401 to 1,022 s each on 16 vCPUs (Intel Xeon)."]}